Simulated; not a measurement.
{"material": "amorphous Si₆₃La₃₇ oxynitride with 22% N", "nominal_atomic_percent": {"La": 14.04, "N": 13.65, "O": 48.4, "Si": 23.91}, "how_its_cells_were_made": "The learned potential PET-MAD-S 1.6 cooled 6 melts of about 101 atoms (starting temperature 3700 to 4300 K) at 81 to 95 K/ps, with its pressure corrected to DFT's, to 45% of their starting temperature, and then to 300 K in a few ps. VASP, in r²SCAN+rVV10 without spin, then relaxed each glass's atoms and volume at 0 K. Springs kept the hot anions from pairing. So fast a quench leaves more disorder than a real glass has, and the composition may really crystallise or unmix.", "cell": "Number 4 of 6. One cell's values scatter about the glass's.", "atoms_in_the_cell": {"La": 15, "N": 13, "O": 49, "Si": 23}, "structure": {"method": "A learned potential's quench, last relaxed in r²SCAN+rVV10 by our DFT code.", "cubic_cell_side_angstrom": 11.145, "positions_angstrom": {"La": [[6.43, 10.33, 3.59], [2.77, 10.59, 3.59], [8.26, 8.14, 1.25], [10.29, 10.68, 3.21], [1.25, 4.84, 5.05], [1.13, 7.7, 10.81], [9.61, 0.62, 9.64], [4.61, 2.62, 1.93], [6.28, 4.49, 10.04], [1.73, 3.51, 9.46], [4.44, 9.84, 6.89], [4.66, 6.56, 2.29], [7.99, 2.85, 4.32], [10.18, 3.69, 1.09], [0.55, 8.98, 6.66]], "N": [[4.38, 0.49, 9.31], [0.59, 4.39, 2.79], [3.83, 9.22, 10.81], [8.36, 10.45, 1.96], [3.2, 7.62, 6.67], [0.81, 7.01, 8.1], [9.39, 9.66, 5.9], [5.45, 1.8, 7.02], [8.57, 1.24, 7.16], [7.99, 8.73, 9.95], [7.0, 6.37, 2.9], [7.76, 5.15, 5.43], [7.54, 3.66, 7.93]], "O": [[6.62, 9.84, 6.06], [9.47, 5.81, 7.47], [3.2, 4.82, 1.85], [1.05, 9.13, 3.9], [5.63, 2.18, 11.12], [2.02, 0.05, 5.86], [4.71, 0.4, 4.82], [8.09, 0.46, 4.61], [10.09, 7.04, 9.77], [6.81, 1.45, 2.43], [1.21, 0.4, 2.03], [3.12, 6.17, 4.3], [2.44, 4.99, 7.55], [4.33, 10.95, 1.85], [9.7, 3.55, 6.23], [5.47, 8.38, 8.82], [0.18, 1.83, 11.06], [10.95, 1.89, 8.26], [4.09, 8.75, 4.46], [6.96, 1.19, 9.12], [5.74, 8.77, 1.7], [3.15, 7.01, 9.31], [10.41, 9.12, 11.09], [1.5, 7.0, 2.21], [5.93, 4.5, 1.43], [10.42, 0.91, 5.6], [7.76, 7.97, 7.39], [2.64, 2.24, 0.55], [5.59, 2.89, 4.37], [10.94, 4.61, 9.26], [10.34, 9.55, 8.57], [6.12, 10.68, 11.1], [5.03, 6.74, 11.03], [1.17, 5.37, 0.25], [9.49, 1.69, 2.54], [8.17, 5.56, 0.5], [3.23, 2.4, 5.32], [2.56, 9.79, 8.45], [4.27, 3.31, 9.08], [7.74, 7.93, 4.73], [10.25, 8.1, 2.58], [2.71, 1.74, 7.76], [8.46, 1.64, 0.21], [5.48, 6.68, 5.11], [8.39, 4.04, 2.5], [0.27, 6.91, 4.79], [1.88, 11.07, 10.65], [0.85, 2.61, 6.13], [6.92, 6.27, 9.03]], "Si": [[8.21, 1.0, 1.69], [5.81, 0.87, 10.25], [1.49, 1.12, 0.59], [1.64, 5.26, 1.83], [0.44, 7.68, 3.38], [2.45, 6.59, 7.81], [4.98, 9.88, 0.81], [9.63, 8.65, 9.72], [8.97, 0.14, 5.94], [7.06, 6.41, 4.61], [7.92, 8.84, 6.07], [10.4, 2.15, 6.75], [3.93, 7.24, 5.2], [7.09, 7.83, 8.85], [7.39, 5.12, 1.85], [10.63, 6.02, 8.57], [2.11, 1.61, 6.25], [8.47, 4.65, 6.86], [4.26, 1.93, 8.3], [7.16, 2.05, 7.71], [3.12, 10.5, 9.77], [4.84, 1.94, 5.39], [4.44, 7.78, 9.98]]}}, "density": {"method": "The volume that VASP's r²SCAN+rVV10 gave after the learned potential's quench.", "known_error": "It was 4% from the measured density (root mean square) in 45 oxide glasses and dense films.", "g_per_cm3": 4.43}, "thermal_conductivity": {"method": "Calculated by the harmonic theory of Allen and Feldman, in r²SCAN+rVV10 without spin, by our plane-wave PAW DFT code. That relaxed the cell's atoms again at its volume, to 0.003 eV/Å, and found its force constants by perturbation theory, at 500 eV and Γ. They were interpolated to 4×4×4 wavevectors, with the long-ranged forces of the Born charges. A mode's diffusivity sums its couplings to the others by the heat flux, and we gave that sum's delta function a Gaussian's standard deviation of 1.3 meV, which is four spacings of the lower half of the modes. The modes have Bose–Einstein statistics, and the structure is frozen at every temperature. Anharmonicity, the long free paths of sound waves, any electrons' heat and a film's interfaces are left out.", "known_error": "It usually reads low, and it failed its check on films. For about 55 bulk oxide glasses at room temperature, it gave a median 0.8 of the measured value, and 0.65 to 1.1 for eight in ten. About a quarter of those were measured as diffusivities, which we multiplied by our own heat capacities. For 19 oxide and nitride films the median was 0.8 too, but that range was 0.5 to 1.6, and it predicted the changes between one laboratory's films no better than assuming none. In–Zn and In–Ga–Zn oxides read 0.45 to 0.75, and no oxide of Hf or Zr could be checked. Other temperatures are nearly unchecked, and the cold values can be much lower still, as Si₃N₄'s was at 100 K.", "at_300_k_w_per_m_k": 0.663, "along_x_y_and_z_at_300_k_w_per_m_k": [0.741, 0.632, 0.615], "by_temperature_w_per_m_k": {"100 K": 0.351, "150 K": 0.473, "200 K": 0.557, "250 K": 0.618, "300 K": 0.663, "400 K": 0.723, "500 K": 0.76, "600 K": 0.783}}, "dielectric_response": {"method": "Perturbation theory in r²SCAN+rVV10 by our DFT code, on a shifted 2×2×2 mesh, with the ions' part from the harmonic modes at Γ. One soft mode can dominate that part in a cell.", "known_error": "These weren't themselves checked against measurements. In 356 oxide cells both constants were a median 2% above those of a method in VASP, whose static constant erred by about 25% against measured oxides. That one was 1.6 to 1.8 times too high for five of nine films with much La or Zr, and only 0.4 to 0.6 of the four highest measured constants, those of Nb₂O₅, SrTa₂O₆, LaLuO₃ and a bismuth borate.", "electronic_dielectric_constant": 3.52, "static_dielectric_constant": 13.5, "mean_born_charges_e": {"La": 4.03, "N": -2.43, "O": -2.09, "Si": 3.2}}, "run_times": ["r²SCAN+rVV10 relaxation, perturbation theory with a field and Allen–Feldman sums in our DFT code (100 atoms): 465 s on 16 vCPUs (AMD EPYC)."]}